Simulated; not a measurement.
{"formula": "Na2MnGe2Se6", "space_group": "I4/mcm", "property": "the gap in a hybrid made for molecules, with unscreened exchange at long range", "method": {"name": "a long-range corrected hybrid, starting from the crystal as relaxed in r²SCAN+rVV10", "program": "dft", "settings": {"hybrid": "CAM-B3LYP"}, "run_in": "CAM-B3LYP", "as_run": ["The DFT code calculated the crystal as relaxed in r²SCAN+rVV10, with no atom moved and in its magnetic order, in CAM-B3LYP, which has 19% exact exchange at short range and 65% at long range, with parameters fitted to molecules."], "in_general": "CAM-B3LYP (Yanai et al., 2004) and LC-ωPBE (Vydrov and Scuseria, 2006) lack a crystal's screening. Spin–orbit coupling and zero-point motion are left out. Allowing for those, in our tests CAM-B3LYP's gaps were 1 to 3 eV too wide in semiconductors and main-group oxides, and LC-ωPBE's 4 to 5, reaching 5 and 7 with partly filled d shells. CAM-B3LYP was within about 1 eV in alkali halides and alkaline-earth fluorides. The DFT code gives the levels and the moments. Our own scripts find the band edges, taking levels between the k-mesh's points from a like hybrid of shorter range."}, "notes": ["The DFT code calculated the crystal as relaxed in r²SCAN+rVV10, with no atom moved and in its magnetic order, in CAM-B3LYP, which has 19% exact exchange at short range and 65% at long range, with parameters fitted to molecules."], "values": {"band_gap_by_CAM-B3LYP_in_eV": 5.02}, "structure": {"cell": {"a": 7.745, "c": 18.98}, "sites": [["Na", "8f", 0, 0, 0.1116], ["Mn", "4b", 0, 0.5, 0.25], ["Ge", "8g", 0, 0.5, 0.0848], ["Se", "8h", 0.1639, 0.6639, 0], ["Se", "16l", 0.1712, 0.6712, 0.3411]], "relaxed_in": "r²SCAN+rVV10", "starting_structure": "a measured one from the Crystallography Open Database"}, "notes_on_the_results": {"notes": ["Band gap (CAM-B3LYP): 5.02 eV, indirect. The least direct gap is 5.08 eV. That is in the zone of the magnetic cell, which is twice as large as the crystal's primitive cell and folds its bands. r²SCAN+rVV10's own gap is 1.57 eV, and its least direct gap is 1.60 eV.", "Moments in CAM-B3LYP: Mn 4.39 (4.29 before) μB, with a net moment of 0.00 μB per formula unit."]}, "run_times": {"this_calculation": ["CAM-B3LYP single point (44 atoms, 9 k-points, spin-polarised): 6.9 min on 32 vCPUs (AMD EPYC).", "The DFT code, double-range-separated hybrid single point with band energies (44 atoms, 9 k-points, bands at 2 k-points, spin-polarised): 7.2 min on 32 vCPUs (AMD EPYC).", "Together these used 7.5 vCPU-hours."]}}